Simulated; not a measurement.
{"material": "amorphous Si₂N₂O", "defect": "Eu in place of Si", "method": "These results are calculated by density functional theory, in the hybrid HSE06 unless a key names another functional. The film is modelled by 6 periodic cells, with no surface, which were chosen from 32 for a low energy, a wide gap and few dangling bonds. First the learned potential PET-MAD-S 1.6 quenched 1 from the melt at about 60 K/ps, with springs to keep hot anions from pairing; learned NEP potentials quenched 5 from the melt at about 4 K/ps and a chosen density, with springs against gas molecules, and the learned PET-MAD-S 1.6 annealed those. r²SCAN then aged each by keeping whichever of over 100 local disturbances lowered it, and r²SCAN+rVV10 relaxed it to zero stress. Plain r²SCAN then relaxed its atoms once more. Each site is a random Si atom of a cell. The film only relaxes about the defect, and isn't melted or annealed with it, so an impurity that was there during growth may be bonded otherwise. Our plane-wave PAW DFT code relaxed each charge at fixed volume and spin, first in r²SCAN (500 eV) from distorted starts and from the neighbouring charges' structures, and then in HSE06 (450 eV) from the best of those, at the k-point (¼, ¼, ¼), with Γ too for the band edges. Spin–orbit coupling and zero-point motion are left out. Charged cells have Kumagai and Oba's correction, and vertical levels that of Gake et al., both in our own code, with the film's dielectric constants from perturbation theory in r²SCAN, at Γ in one to three of its cells.", "known_error": "In our tests, mostly on vacancies, H and main-group guests in oxides and nitrides, a site's thermodynamic level in HSE06 moved by 0.05 eV in VASP at the same structures (root mean square), by 0.2 in a cell four times as large, and by 0.2 with 60% more starts, which moved a mean of six sites by 0.1. Most hardly moved, and a few by 1 eV or more. Those starts moved HSE06's vertical levels by 0.4 eV, and formation energies in both HSE06 and r²SCAN by 0.2, apart from two sites in Si₃N₄. Where we compared them, HSE06's gaps of such cells lay from about 1.5 eV under measured ones (SiO₂ and AlN) to about 1 over (Nb₂O₅), so whether a level near an edge is in a real film's gap isn't settled.", "check_against_measurements": "We found no measured level of an identified defect in an amorphous nitride. In HSE06, eleven vertical levels in amorphous oxides were 0.9 eV from measured absorption, photoemission and detrapping energies (root mean square), which misses our bar of 0.6, though an absorption also has the attraction that these leave out. The error in a change was 1.2 eV, against 2.1 for predicting none. HSE06's thermodynamic levels in two silicate glasses failed against redox potentials in melts: under 80% of pairs were in order, and changes were worse than predicting none. A melt compensates each charge and these cells don't, and the errors follow the defect's charge, by about 1 eV for each unit.", "warnings": ["Where a relaxed state has an unpaired hole on the film's anions, its spin was only tried parallel to the 4f shell's."], "definitions": "A level is the Fermi level at which two relaxed charges are equal in energy, whatever barrier lies between them. A vertical level keeps the atoms of its first charge, and has no attraction between electron and hole. Each method's edges are its own highest filled and lowest empty levels of the same cell with nothing added. They can be tail states, and they and the film's own traps can lie on the miscoordinated atoms that a fast quench leaves. U is the level at which a charge gains an electron less that at which it loses one. It is given only at sites where every carrier is on or beside the defect, and the spin on the Eu changes in both steps with no bond between anions made or broken, so its mean needn't be the difference of the mean levels. A carrier counts as spread if under about half of it lies in a sphere of 15 atoms' volume. So small a cell can't hold a shallow, hydrogen-like state. A state with no unpaired electron is spin-restricted. Each method has its own state of each charge, which is the lowest that it found, except that one with a spread carrier has to be 0.7 eV lower to count, and one with a carrier trapped elsewhere 0.5 eV. Charges that weren't tried can be lower, as the film itself can trap further carriers. A bond is any contact within 0.45 Å of the covalent radii's sum that no third atom bridges at over 80°. Formation energies have the Fermi level at the method's own valence edge, and exchange atoms with distorted bcc Eu and Si. They leave out what the glass itself gained, where undoing the defect shows a gain. If the Eu held all the change, its formal valence would be the charge plus 4. An atom's spin or share is that in its Voronoi cell.", "charges_tried": ["0", "−1", "−2"], "site": "2 of 6", "place_angstrom": [0.62, 4.0, 6.96], "bonds_of_the_Si_that_was_there_in_r2scan": "O at 1.62, N at 1.72, N at 1.73, N at 1.74 Å", "the_host_cells_atoms_by_number_of_bonds_in_r2scan": {"N": {"3": 44}, "O": {"2": 21, "3": 1}, "Si": {"4": 43, "5": 1}}, "structure_before_relaxing_made_from_the_r2scan_host": {"lattice_angstrom": [[11.263, -0.016, 0.034], [-0.017, 10.903, 0.056], [0.034, 0.056, 10.665]], "positions_angstrom": {"N1": [6.02, 0.72, 3.54], "N2": [8.65, 7.94, 7.77], "N3": [4.71, 7.51, 4.01], "N4": [7.74, 3.04, 8.18], "N5": [6.32, 3.41, 5.76], "N6": [2.37, 7.29, 5.45], "N7": [6.5, 10.7, 0.97], "N8": [9.62, 5.68, 1.91], "N9": [10.69, 3.6, 8.2], "N10": [6.73, 6.62, 5.93], "N11": [1.25, 10.53, 1.09], "N12": [2.36, 8.03, 0.31], "N13": [1.79, 3.39, 8.07], "N14": [4.74, 6.95, 9.86], "N15": [2.64, 7.97, 8.29], "N16": [6.69, 5.69, 8.48], "N17": [4.61, 8.49, 6.54], "N18": [7.08, 6.24, 0.83], "N19": [3.99, 10.61, 2.2], "N20": [11.16, 1.14, 9.6], "N21": [6.16, 3.87, 10.51], "N22": [10.05, 3.63, 3.53], "N23": [0.13, 8.1, 6.72], "N24": [7.45, 0.67, 6.04], "N25": [9.88, 1.01, 4.5], "N26": [3.45, 3.3, 0.99], "N27": [0.91, 2.76, 0.24], "N28": [10.05, 10.53, 7.37], "N29": [9.3, 9.41, 5.38], "N30": [0.41, 9.38, 9.29], "N31": [7.08, 8.58, 10.02], "N32": [9.05, 10.04, 9.87], "N33": [0.37, 3.45, 5.36], "N34": [3.88, 5.75, 7.33], "N35": [4.93, 4.99, 4.56], "N36": [2.87, 6.47, 2.73], "N37": [0.07, 6.18, 4.13], "N38": [4.34, 9.75, 10.13], "N39": [4.14, 2.52, 3.79], "N40": [4.3, 4.11, 8.98], "N41": [4.5, 10.82, 5.25], "N42": [9.05, 2.83, 6.14], "N43": [6.81, 9.15, 4.66], "N44": [0.33, 7.7, 1.61], "O45": [0.87, 5.58, 6.73], "O46": [2.13, 9.99, 6.81], "O47": [8.67, 4.71, 10.08], "O48": [5.34, 8.25, 1.4], "O49": [2.15, 9.01, 3.32], "O50": [10.62, 1.09, 1.84], "O51": [9.45, 7.24, 10.31], "O52": [1.65, 5.37, 0.57], "O53": [4.24, 11.06, 7.78], "O54": [6.55, 0.19, 8.98], "O55": [9.15, 7.69, 3.39], "O56": [7.66, 3.94, 2.01], "O57": [3.64, 3.22, 6.32], "O58": [5.13, 4.85, 2.14], "O59": [8.9, 5.35, 7.1], "O60": [8.79, 10.11, 2.89], "O61": [8.21, 1.54, 2.19], "O62": [2.38, 0.68, 3.57], "O63": [4.5, 1.57, 9.88], "O64": [5.68, 2.27, 1.63], "O65": [7.86, 5.13, 4.17], "O66": [1.39, 3.97, 2.74], "Si67": [9.17, 3.78, 7.54], "Si68": [4.98, 9.83, 1.1], "Si69": [5.76, 7.96, 5.31], "Si70": [3.78, 10.08, 6.59], "Si71": [7.27, 4.25, 9.29], "Si72": [7.35, 10.28, 10.2], "Si73": [10.47, 6.95, 2.75], "Si74": [2.31, 10.43, 2.49], "Si75": [4.16, 0.69, 3.67], "Si76": [7.44, 2.35, 6.53], "Si77": [3.55, 8.22, 9.74], "Si78": [7.74, 6.49, 7.34], "Si79": [1.84, 6.79, 1.35], "Si80": [8.65, 8.37, 9.45], "Si81": [8.77, 5.95, 0.44], "Si82": [2.97, 7.76, 3.92], "Si83": [6.52, 4.7, 1.21], "Si84": [4.6, 3.12, 10.29], "Si85": [6.26, 10.78, 5.0], "Si86": [4.7, 3.4, 5.12], "Si87": [1.82, 3.86, 1.15], "Si88": [3.39, 7.29, 6.86], "Si89": [8.44, 8.99, 4.02], "Si90": [8.8, 4.58, 2.96], "Si91": [10.44, 10.63, 9.03], "Si92": [3.3, 4.08, 7.65], "Si93": [0.54, 2.77, 9.19], "Si94": [6.69, 1.04, 2.08], "Si95": [9.17, 0.13, 5.87], "Si96": [4.92, 0.19, 9.16], "Si97": [4.42, 5.98, 3.3], "Si98": [4.96, 5.7, 8.7], "Si99": [6.57, 5.06, 5.15], "Si100": [0.39, 1.11, 0.57], "Si101": [9.43, 0.71, 2.86], "Si102": [6.05, 7.44, 0.16], "Si103": [0.29, 4.42, 3.88], "Si104": [0.92, 8.96, 0.34], "Si105": [0.73, 6.83, 5.68], "Si106": [1.29, 8.92, 7.8], "Si107": [9.85, 8.82, 6.84], "Si108": [4.48, 3.11, 2.29], "Si109": [10.15, 2.64, 4.91], "Eu110": [0.62, 4.0, 6.96]}}, "gap_in_hse06_ev": 4.63, "gap_in_r2scan_ev": 3.67, "levels": [{"charges": "0/−1", "above_valence_edge_in_hse06_ev": 1.81, "below_conduction_edge_in_hse06_ev": 2.82, "above_valence_edge_in_r2scan_ev": 1.12, "notes_on_hse06": ["Here a carrier lies mainly on the film's atoms beyond the defect's first neighbours at charge 0, in a trap that the film has anyway or that the defect made."]}, {"charges": "−1/−2", "above_valence_edge_in_hse06_ev": 3.09, "below_conduction_edge_in_hse06_ev": 1.54, "above_valence_edge_in_r2scan_ev": 2.82}], "vertical_levels": [{"from_charge": "−1", "to_charge": "−2", "above_valence_edge_in_hse06_ev": 3.88, "below_conduction_edge_in_hse06_ev": 0.74}, {"from_charge": "−2", "to_charge": "−1", "above_valence_edge_in_hse06_ev": 2.4, "below_conduction_edge_in_hse06_ev": 2.23}], "states_in_hse06": [{"charge": "0", "unpaired_electrons": 7, "carriers": "some trapped elsewhere in the film", "lowest_of_the_charges_tried_at_fermi_levels": "below 1.81 eV", "formation_energy_in_r2scan_ev": 1.72, "bonds_of_the_added_Eu": "N at 2.18, O at 2.33, N at 2.41, O at 2.52, O at 2.63 Å", "atoms_with_most_spin": [{"atom": "Eu110", "spin": 6.11}, {"atom": "N9", "spin": 0.47, "from_the_added_atom_angstrom": 4.2, "bonds": "Si at 1.65, Si at 1.65 Å"}, {"atom": "N13", "spin": 0.41, "from_the_added_atom_angstrom": 2.4, "bonds": "Si at 1.73, Si at 1.87, Eu at 2.41 Å"}], "unpaired_electrons_tried_in_either_method": [7], "starts": {"HSE06": 3, "r²SCAN": 13}, "largest_force_ev_per_angstrom": 0.026, "relaxed_positions_of_atoms_that_moved_over_0.15_angstrom": {"N9": [10.63, 3.74, 8.61], "N13": [1.68, 2.97, 7.97], "N15": [2.71, 8.11, 8.23], "N21": [5.96, 3.97, 10.37], "N23": [0.17, 7.93, 6.79], "N33": [0.51, 3.15, 5.1], "N34": [3.95, 5.85, 7.2], "N37": [0.14, 6.05, 4.2], "N40": [3.83, 4.29, 8.92], "O45": [1.44, 5.36, 6.74], "O57": [3.46, 3.36, 6.24], "O62": [2.38, 0.63, 3.72], "O63": [4.43, 1.69, 9.77], "Si67": [9.32, 3.81, 7.62], "Si84": [4.36, 3.26, 10.14], "Si92": [2.75, 4.42, 7.47], "Si105": [0.92, 6.6, 5.79], "Eu110": [1.87, 1.69, 5.95]}}, {"charge": "−1", "unpaired_electrons": 6, "carriers": "on or beside the defect", "lowest_of_the_charges_tried_at_fermi_levels": "above 1.81 eV and below 3.09 eV", "formation_energy_in_r2scan_ev": 2.84, "correction_included_in_hse06_ev": -0.03, "bonds_of_the_added_Eu": "N at 2.29, N at 2.41, O at 2.42, O at 2.62, O at 2.68 Å", "atoms_with_most_spin": [{"atom": "Eu110", "spin": 6.7}, {"atom": "N13", "spin": -0.5, "from_the_added_atom_angstrom": 2.4, "bonds": "Si at 1.73, Si at 1.83, Eu at 2.41 Å"}, {"atom": "N9", "spin": -0.17, "from_the_added_atom_angstrom": 4.2, "bonds": "Si at 1.61, Si at 1.63 Å"}], "unpaired_electrons_tried_in_either_method": [6], "starts": {"HSE06": 1, "r²SCAN": 10}, "largest_force_ev_per_angstrom": 0.041, "relaxed_positions_of_atoms_that_moved_over_0.15_angstrom": {"N9": [10.57, 3.74, 8.66], "N13": [1.74, 3.01, 8.07], "N21": [5.96, 3.97, 10.39], "N23": [0.17, 7.92, 6.8], "N33": [0.48, 3.2, 5.14], "N34": [3.98, 5.85, 7.2], "N37": [0.13, 6.06, 4.21], "N40": [3.87, 4.3, 8.93], "O45": [1.46, 5.37, 6.77], "O47": [8.5, 4.76, 10.15], "O57": [3.48, 3.39, 6.25], "O63": [4.45, 1.69, 9.77], "Si67": [9.32, 3.79, 7.64], "Si84": [4.37, 3.26, 10.14], "Si92": [2.77, 4.4, 7.49], "Si105": [0.92, 6.58, 5.8], "Eu110": [1.83, 1.63, 6.1]}}, {"charge": "−2", "unpaired_electrons": 7, "carriers": "on or beside the defect", "lowest_of_the_charges_tried_at_fermi_levels": "above 3.09 eV", "formation_energy_in_r2scan_ev": 5.66, "correction_included_in_hse06_ev": 0.47, "bonds_of_the_added_Eu": "N at 2.35, N at 2.44, O at 2.45, O at 2.61, O at 2.77 Å", "atoms_with_most_spin": [{"atom": "Eu110", "spin": 6.95}], "unpaired_electrons_tried_in_either_method": [7], "starts": {"HSE06": 1, "r²SCAN": 9}, "largest_force_ev_per_angstrom": 0.036, "relaxed_positions_of_atoms_that_moved_over_0.15_angstrom": {"N9": [10.51, 3.73, 8.72], "N13": [1.83, 2.99, 8.18], "N21": [5.97, 3.95, 10.41], "N23": [0.16, 7.92, 6.8], "N33": [0.46, 3.22, 5.16], "N34": [4.0, 5.84, 7.19], "N37": [0.13, 6.06, 4.21], "N40": [3.93, 4.32, 8.94], "N42": [9.14, 2.77, 6.25], "O45": [1.46, 5.38, 6.78], "O47": [8.48, 4.75, 10.19], "O57": [3.49, 3.38, 6.26], "O63": [4.48, 1.68, 9.78], "Si67": [9.33, 3.77, 7.67], "Si84": [4.37, 3.25, 10.14], "Si92": [2.76, 4.32, 7.55], "Si105": [0.92, 6.57, 5.81], "Eu110": [1.81, 1.6, 6.19]}}]}